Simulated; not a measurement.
{"material": "amorphous Ta₀.₉Ge₀.₁O₂.₄₅ on GaN", "family": "amorphous insulators on GaN and silicon carbide", "design": {"channel": "GaN", "host": "Ta", "guest": "Ge", "share": 0.1, "nitrogen": 0}, "what": "one cell of amorphous Ta₀.₉Ge₀.₁O₂.₄₅", "formula": "Ta26Ge3O71", "method": "Quenched from the melt with the learned potential PET-MAD, which also gave the vibrations, and relaxed with its cell in r²SCAN (our DFT code). The gap with vibrations is from one snapshot, so its difference from the gap at rest is noisy. A gap is at Γ. It passes over one filled level for every 20 anions, and up to as many empty ones that are spread over fewer than ten atoms. The optical permittivity is from r²SCAN in VASP.", "check_against_measurements": {"summary": "Barriers for holes were compared with 18 photoemission values from three groups, mostly of simple oxides on GaN. A change of insulator within one group's values was 0.63 eV off, against 1.03 eV for predicting no change, but among the metal oxides alone it was hardly better than predicting no change. Barriers for electrons failed the same check (1.6 eV off, no better than no change), and oxynitrides, the interface's own dipole and the other properties are unchecked.", "properties": {"barrier for holes": {"bar": "missed, with an error in a change of 0.63 eV, where 0.5 was allowed and predicting no change gives 1.03", "least_change_taken_as_resolved": "0.65 eV"}}, "failed": {"barrier for electrons": "an error in a change of 1.63 eV, against a bar of 0.50 and 1.60 for predicting no change"}}, "known_limit": "Against 12 measured cases on GaN and SiC, ten of this method's conduction edges were within about 0.8 eV, as often high as low. MgO's was about 3 eV too low, and that of an oxide of Al and Ti 1.5 eV too high. So a change in the barrier for electrons between insulators was no better than predicting none.", "caveats": ["By our own rule, a cell is partly crystallised if its cations' strongest Bragg peak is over half a perfect crystal's. Glassy ones have 0.15 to 0.4 of it, and some lie between.", "The hybrid's gaps of these glasses can miss those of real films by about 2 eV either way. Silica's is 9.9 eV against a measured 8.9 (Afanas'ev and Stesmans, 2000), and MgO's barriers on GaN are 2.3 eV for holes and 0.1 for electrons, against a measured 1.2 and 2.8 (Supardan and colleagues, 2019)."], "quench_ps": 13.8, "partly_crystallised": false, "density_g_cm3": 5.889, "optical_permittivity_zz": 3.33, "gap_ev": {"r2scan": 4.052, "hse06": 5.116, "dielectric_dependent_pbe0": 6.355, "dielectric_dependent_pbe0_with_vibrations": 6.167}, "cations": {"Ge": {"anions_around": 4.0, "median_bond_angstrom": 1.745}, "Ta": {"anions_around": 5.385, "median_bond_angstrom": 1.934}}, "largest_force_left_ev_angstrom": 0.022, "structure_from_learned_potential": {"lattice_angstrom": [[11.831, 0.0, 0.0], [0.0, 11.831, 0.0], [0.0, 0.0, 11.831]], "sites_fractional": [["Ge", 0.3576, 0.3447, 0.0444], ["Ta", 0.7355, 0.7063, 0.0687], ["Ge", 0.8461, 0.5738, 0.8265], ["Ta", 0.9089, 0.9085, 0.2174], ["Ta", 0.7615, 0.7911, 0.4419], ["O", 0.3264, 0.3966, 0.3361], ["O", 0.4256, 0.2203, 0.9925], ["Ta", 0.7846, 0.1713, 0.1432], ["O", 0.1096, 0.3433, 0.3688], ["O", 0.9794, 0.0515, 0.4711], ["O", 0.7735, 0.3097, 0.2416], ["O", 0.2458, 0.1569, 0.3846], ["O", 0.0007, 0.554, 0.5687], ["Ta", 0.4861, 0.0857, 0.1909], ["O", 0.9199, 0.6806, 0.7547], ["O", 0.3031, 0.4023, 0.9204], ["O", 0.627, 0.7576, 0.3532], ["O", 0.0288, 0.5456, 0.3422], ["O", 0.9997, 0.9766, 0.095], ["O", 0.7992, 0.9294, 0.3475], ["O", 0.7833, 0.8321, 0.1598], ["O", 0.7054, 0.6818, 0.5578], ["Ta", 0.6483, 0.9574, 0.9536], ["O", 0.5162, 0.5279, 0.3043], ["Ta", 0.8233, 0.0332, 0.4927], ["O", 0.6021, 0.173, 0.6904], ["Ta", 0.0071, 0.4303, 0.4613], ["Ta", 0.0345, 0.6971, 0.6413], ["O", 0.807, 0.3116, 0.6899], ["O", 0.1746, 0.6644, 0.6942], ["O", 0.8665, 0.7028, 0.3755], ["O", 0.8067, 0.6053, 0.964], ["O", 0.916, 0.19, 0.8229], ["O", 0.6696, 0.4369, 0.5107], ["O", 0.9761, 0.7532, 0.1778], ["Ta", 0.5625, 0.6637, 0.2432], ["Ta", 0.9643, 0.3219, 0.7444], ["O", 0.1139, 0.1673, 0.2077], ["O", 0.1632, 0.1275, 0.9712], ["O", 0.6579, 0.2417, 0.8852], ["Ta", 0.5171, 0.2107, 0.8162], ["O", 0.4877, 0.9425, 0.6601], ["O", 0.5414, 0.8393, 0.884], ["O", 0.4217, 0.0997, 0.5329], ["O", 0.1706, 0.0344, 0.5842], ["Ta", 0.0759, 0.9198, 0.5007], ["Ta", 0.7584, 0.1732, 0.7645], ["Ta", 0.6454, 0.55, 0.6127], ["O", 0.3471, 0.0446, 0.1002], ["O", 0.5756, 0.7115, 0.0845], ["Ta", 0.227, 0.2811, 0.2791], ["O", 0.6641, 0.9447, 0.5053], ["O", 0.0181, 0.8831, 0.3369], ["Ta", 0.2714, 0.1437, 0.5365], ["O", 0.2645, 0.2784, 0.6116], ["O", 0.374, 0.748, 0.7401], ["O", 0.7176, 0.6153, 0.2012], ["O", 0.2909, 0.4837, 0.6969], ["O", 0.9195, 0.2244, 0.0592], ["Ta", 0.3086, 0.7625, 0.3812], ["Ta", 0.2807, 0.3386, 0.7727], ["O", 0.5543, 0.979, 0.0872], ["O", 0.4951, 0.0136, 0.3328], ["O", 0.9348, 0.4567, 0.8249], ["O", 0.7136, 0.0259, 0.8269], ["O", 0.5661, 0.3189, 0.3501], ["Ta", 0.3189, 0.0826, 0.9499], ["O", 0.7462, 0.1714, 0.4362], ["Ta", 0.508, 0.966, 0.4943], ["O", 0.3991, 0.2257, 0.2313], ["O", 0.8137, 0.0828, 0.6381], ["O", 0.4857, 0.0481, 0.8753], ["O", 0.4917, 0.5798, 0.6295], ["O", 0.2327, 0.3318, 0.1246], ["O", 0.6219, 0.1664, 0.1788], ["O", 0.2967, 0.9433, 0.8734], ["O", 0.1229, 0.3164, 0.7934], ["O", 0.8626, 0.3958, 0.4253], ["O", 0.0158, 0.3288, 0.591], ["Ta", 0.3323, 0.6242, 0.6483], ["Ta", 0.0445, 0.1273, 0.0784], ["Ge", 0.4604, 0.3865, 0.2703], ["O", 0.4353, 0.8319, 0.4737], ["O", 0.8736, 0.0814, 0.2323], ["O", 0.7379, 0.8287, 0.9572], ["O", 0.2236, 0.8919, 0.428], ["O", 0.1894, 0.7106, 0.2887], ["O", 0.4569, 0.4213, 0.1228], ["O", 0.3276, 0.1796, 0.8072], ["Ta", 0.7196, 0.3187, 0.3889], ["Ta", 0.4297, 0.8899, 0.7943], ["O", 0.8674, 0.8728, 0.538], ["Ta", 0.0302, 0.7003, 0.3164], ["O", 0.4159, 0.743, 0.2663], ["O", 0.7212, 0.5394, 0.751], ["O", 0.0643, 0.7437, 0.4813], ["O", 0.753, 0.0586, 0.0376], ["O", 0.056, 0.8601, 0.6485], ["O", 0.4559, 0.3443, 0.7637], ["O", 0.3031, 0.646, 0.4929]]}, "structure_after_r2scan": {"lattice_angstrom": [[11.74, -0.065, 0.44], [-0.065, 12.027, -0.345], [0.44, -0.345, 12.126]], "sites_fractional": [["Ge", 0.3652, 0.3476, 0.0505], ["Ta", 0.7287, 0.7251, 0.0512], ["Ge", 0.8273, 0.5739, 0.8098], ["Ta", 0.9374, 0.8851, 0.2162], ["Ta", 0.7586, 0.7979, 0.4407], ["O", 0.3444, 0.3965, 0.3385], ["O", 0.4311, 0.2227, 0.9964], ["Ta", 0.7923, 0.1585, 0.1404], ["O", 0.1326, 0.3567, 0.3857], ["O", 0.976, 0.0477, 0.4517], ["O", 0.7884, 0.3046, 0.2308], ["O", 0.2345, 0.167, 0.4079], ["O", 0.9999, 0.5474, 0.5762], ["Ta", 0.4896, 0.0709, 0.2004], ["O", 0.9016, 0.6848, 0.7509], ["O", 0.3051, 0.4015, 0.9379], ["O", 0.6288, 0.7797, 0.3482], ["O", 0.0089, 0.5324, 0.3527], ["O", 0.0483, 0.9567, 0.1201], ["O", 0.8135, 0.9217, 0.3349], ["O", 0.8223, 0.8272, 0.1286], ["O", 0.6918, 0.6935, 0.5478], ["Ta", 0.6486, 0.9686, 0.9355], ["O", 0.5181, 0.5565, 0.304], ["Ta", 0.817, 0.0434, 0.4707], ["O", 0.5967, 0.1674, 0.6863], ["Ta", 0.0095, 0.4226, 0.4684], ["Ta", 0.0274, 0.6961, 0.6438], ["O", 0.8066, 0.3191, 0.6929], ["O", 0.1657, 0.6691, 0.6969], ["O", 0.8579, 0.7007, 0.3708], ["O", 0.772, 0.6111, 0.9425], ["O", 0.9104, 0.1947, 0.807], ["O", 0.6772, 0.4461, 0.4906], ["O", 0.9966, 0.7309, 0.1871], ["Ta", 0.5626, 0.6907, 0.2408], ["Ta", 0.9643, 0.3276, 0.7439], ["O", 0.1172, 0.1774, 0.2307], ["O", 0.1693, 0.1249, 0.9976], ["O", 0.6496, 0.2491, 0.8725], ["Ta", 0.5087, 0.214, 0.812], ["O", 0.4856, 0.9419, 0.6554], ["O", 0.55, 0.8467, 0.8642], ["O", 0.4003, 0.0809, 0.5343], ["O", 0.1387, 0.0363, 0.5847], ["Ta", 0.0524, 0.9139, 0.5052], ["Ta", 0.7551, 0.1806, 0.7521], ["Ta", 0.6412, 0.5569, 0.5965], ["O", 0.3577, 0.0383, 0.0971], ["O", 0.5707, 0.7478, 0.0929], ["Ta", 0.2473, 0.2746, 0.2903], ["O", 0.6634, 0.9526, 0.4941], ["O", 0.0278, 0.8625, 0.3427], ["Ta", 0.253, 0.1389, 0.5499], ["O", 0.2655, 0.2681, 0.6366], ["O", 0.3745, 0.7467, 0.7427], ["O", 0.7101, 0.6345, 0.1779], ["O", 0.2881, 0.4888, 0.7233], ["O", 0.9377, 0.2093, 0.0668], ["Ta", 0.3016, 0.751, 0.3982], ["Ta", 0.2786, 0.3424, 0.7893], ["O", 0.5602, 0.9826, 0.0764], ["O", 0.4922, 0.9959, 0.3331], ["O", 0.923, 0.4673, 0.818], ["O", 0.7222, 0.0332, 0.8122], ["O", 0.5771, 0.3396, 0.3282], ["Ta", 0.3254, 0.0836, 0.9606], ["O", 0.738, 0.1696, 0.4144], ["Ta", 0.501, 0.9601, 0.4917], ["O", 0.3919, 0.1946, 0.2459], ["O", 0.8073, 0.0997, 0.6131], ["O", 0.4889, 0.0506, 0.8711], ["O", 0.4852, 0.5719, 0.6212], ["O", 0.2482, 0.326, 0.1433], ["O", 0.6307, 0.1463, 0.2022], ["O", 0.2989, 0.948, 0.8748], ["O", 0.1159, 0.3317, 0.8047], ["O", 0.8729, 0.3611, 0.4289], ["O", 0.0234, 0.3265, 0.5948], ["Ta", 0.3253, 0.6212, 0.6586], ["Ta", 0.0518, 0.1161, 0.1112], ["Ge", 0.4766, 0.4191, 0.2707], ["O", 0.4302, 0.8261, 0.4797], ["O", 0.8861, 0.0638, 0.2078], ["O", 0.7374, 0.8444, 0.9478], ["O", 0.2123, 0.8756, 0.4454], ["O", 0.1928, 0.6797, 0.31], ["O", 0.4696, 0.42, 0.1251], ["O", 0.3256, 0.1865, 0.8256], ["Ta", 0.7263, 0.3175, 0.3753], ["Ta", 0.4322, 0.8914, 0.7898], ["O", 0.8664, 0.8845, 0.5259], ["Ta", 0.0301, 0.6821, 0.3257], ["O", 0.4086, 0.7529, 0.2748], ["O", 0.7121, 0.5429, 0.7278], ["O", 0.0439, 0.7342, 0.487], ["O", 0.7494, 0.0775, 0.018], ["O", 0.0361, 0.8566, 0.6502], ["O", 0.4534, 0.3448, 0.7628], ["O", 0.3023, 0.6404, 0.5069]]}, "run_times": ["r²SCAN and HSE06 on the channel's crystal in our DFT code (4 atoms): 11 s on 16 vCPUs (Intel Xeon).", "melt, quench and vibrations of the glass with PET-MAD, 6 runs (100 atoms): 2,168 to 2,248 s each on 4 vCPUs (AMD EPYC).", "r²SCAN relaxation of the glass in our DFT code, 6 runs (100 atoms): 132 to 803 s each on 16 vCPUs (AMD EPYC, Intel Xeon).", "levels of the glass in our DFT code, once with HSE06 and twice with dielectric-dependent PBE0, 6 runs (100 atoms): 270 to 568 s each on 16 vCPUs (AMD EPYC, Intel Xeon).", "melt and quench of the insulator on the channel with PET-MAD, 10 runs (284 atoms): 1,130 to 1,879 s each on 16 vCPUs (AMD EPYC).", "r²SCAN relaxation of the stack in our DFT code, 10 runs (374 atoms): 393 to 1,088 s each on 16 vCPUs (AMD EPYC, Intel Xeon)."]}